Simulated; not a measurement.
{"formula": "BaPt2Ga", "space_group": "P6_3/mmc", "property": "orbital make-up of the electronic states", "method": {"name": "r²SCAN, with Löwdin's projections of the states", "program": "our DFT code", "known_error": "In our tests on 61 crystals, our DFT code and VASP agreed within 0.05 eV on a centre and 1 point on a share nine times in ten, but another choice of orbitals often changes a share by 10 to 60% of itself, and typically moves a centre by 0.1 eV, or by 0.3 for an early metal's d and 0.7 for a metal's p."}, "notes": ["Our DFT code projects the states on free atoms' orbitals, made orthogonal by Löwdin's method, and our own script averages over energy, so counts and shares are approximate.", "A shell's centre is the mean energy of the middle 80% of its filled states, over all its element's atoms, and its marks are the means around their 10% and 90% points. Its count includes its share of the bonds, so a formally empty shell has one too.", "Energies are from the Fermi level, and states are counted down to −12 eV, or −17 for Ba 5p, Ga 4s and Ga 4p. A shell may have gaps between its marks, so its centre is a mean and needn't be a level. Weight in a distant band can pull a mark far out, and the centre too.", "Densities of states are of both spins, and are converged to about 5%, except beside narrow peaks and in dips. Those at the Fermi level are averaged over about 0.1 eV, so beside a steep edge they take in its tail.", "The rest of the states lies in shells that aren't named, such as most elements' outer s, or in no orbital, as between the atoms. Most metals' empty p shells aren't projected on, so their neighbours' counts and shares take in part of that weight.", "The empty d shell of Ba is projected on for the shares, and not for the counts.", "The d shell of Ba is wide enough to take in part of the neighbours' states, so its weight at the Fermi level can be too high.", "These states are calculated without spin–orbit coupling, which would split Ba 5p and Pt 5d."], "values": {"filled_shells": {"Ba 5p": {"electrons_per_atom": 6.0, "centre_eV": -13.58, "lower_mark_eV": -13.8, "upper_mark_eV": -13.1}, "Pt 5d": {"electrons_per_atom": 9.2, "centre_eV": -3.07, "lower_mark_eV": -5.0, "upper_mark_eV": -1.4}, "Ga 4s": {"electrons_per_atom": 1.3, "centre_eV": -6.94, "lower_mark_eV": -8.7, "upper_mark_eV": -1.8}, "Ga 4p": {"electrons_per_atom": 2.4, "centre_eV": -3.4, "lower_mark_eV": -6.5, "upper_mark_eV": -0.6}}, "states_at_the_fermi_level_per_eV_per_atom": 0.39, "mean_states_per_eV_per_atom_in_ranges_from_the_fermi_level": {"−1.5 to 0 eV": 0.61, "−0.3 to 0 eV": 0.37, "0 to 0.3 eV": 0.41, "0 to 1.5 eV": 0.43}, "shares_at_the_fermi_level_percent": {"Pt 5d": 29, "Ga 4p": 27, "Ba 5d": 20, "Ga 4s": 4, "the rest": 19}, "states_at_the_fermi_level_per_eV_per_atom_of_its_element": {"Ba 5d": 0.31, "Pt 5d": 0.23, "Ga 4s": 0.065, "Ga 4p": 0.42}}, "structure": {"cell": {"a": 4.422, "c": 11.226}, "sites": [["Ba", "2c", "1/3", "2/3", 0.25], ["Pt", "4f", "1/3", "2/3", 0.5435], ["Ga", "2a", 0, 0, 0]], "relaxed_in": "r²SCAN", "starting_structure": "a calculated one from the Alexandria database"}, "ground_state": {"method": "r²SCAN", "program": "our DFT code", "energy_above_hull_meV_per_atom": 65, "magnetic_order": "none"}, "notes_on_the_results": {"notes": ["Within 1.5 eV of the Fermi level the density of states, per eV and atom and averaged over about 0.1 eV, is highest (2.60) at the lower end of that range. Within 1.5 eV of the Fermi level it is lowest (0.32) at +0.40 eV."]}, "run_times": {"this_property": ["Our DFT code, r²SCAN single point with density of states, 2 runs (8 atoms, 324 k-points, 1,734-point k-mesh for the density of states): 67 to 68 s each on 4 vCPUs (Intel Xeon).", "Of these, the runs added for the analysis of the shells (methods run: r²SCAN) used 4.5 vCPU-minutes.", "Of these, the runs added for the analysis of the Fermi level (methods run: r²SCAN) used 4.5 vCPU-minutes.", "A calculation may also rest on runs that weren't added for it."]}}